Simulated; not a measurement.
{"material": "Zr₃Au on CdZnTe₂(110)", "family": "metallic compounds on III–V and II–VI semiconductors", "design": {"semiconductor": "CdZnTe2", "face": "(110)", "contact": "Zr3Au"}, "name": "Zr₃Au on CdZnTe₂(110)", "semiconductor": "CdZnTe2", "semiconductor_face": "(110)", "contact": "Zr3Au", "contact_structure": "relaxed from COD 1510331", "contact_space_group": "Pm-3n", "spin": "none, so any magnetic order is left out", "terminating_element": null, "segregated_element": null, "method": "Periodic cells of alternating semiconductor and contact, each with two interfaces and its own orientation of the contact, which takes the strain. The learned potential PET-MAD chose each cell's endings and arrangement. Our DFT code then relaxed all but the semiconductor's middle in r²SCAN (PAW, 480 eV). A barrier joins r²SCAN's Fermi level to the bulk's HSE06 band edges through the electrostatic potential in that middle, with spin–orbit coupling in the valence edge. It and the interface energy are means of the cell's two interfaces. The interface energy is against the bulk semiconductor and the strained contact, whose strain energy is the learned potential's, at the chemical potentials given, which are in the middle of any range that is left free, and against the pure element for any added atoms. That with no reservoir has each cell at the potentials that favour it least, of those that the two crystals allow with the difference between the two mixed elements held as given. A relaxation has settled once its forces are under 0.12 eV/Å and the next step promises under 0.03 eV, or once they are under 0.35 eV/Å and two steps have gained under 0.03 eV.", "check_against_measurements": {"summary": "This method failed its comparison with measurements on such contacts. Against 47 published barriers of cleanly laid contacts on III–V crystals, nearly all pure metals and two on an antimony-covered face, it was 0.30 eV off (root mean square), and 0.19 eV too low on average. The difference between two contacts on one crystal was 0.22 eV off, which is worse than the 0.17 eV of predicting none, though the difference between two semiconductors under one metal did beat that. These compounds, the ordered alloys and interface energies are unchecked. So these values are this method's, and aren't known to be a real contact's.", "properties": {}}, "notes": ["every interface is clean and at 0 K; the search lets the outer 3 to 4 Å of each crystal mix, which for a reactive metal can take up most or all of the contact, as that may be only 11 Å thick", "the search is short and can miss the lowest arrangement, and the barriers have no image lowering or band bending", "the k-mesh is shifted to leave out the zone's centre, so states at a band's very edge aren't sampled; a negative barrier means that the Fermi level lies in the band, and its size is rough", "VASP supplied the band edges' small steps from the k-mesh to the true extrema, and the spin–orbit shift", "the two mixed elements' chemical potentials differ as the energies of formation of CdTe and ZnTe do, or as nearly as the contact allows", "CdZnTe₂ is an ordered crystal, which stands for the alloy with equal parts", "a parent compound's calculated gap is 0.2 to 0.4 eV too narrow, so this crystal's is probably narrower than the real alloy's", "the comparison with measurements above has no II–VI crystal; in a separate one, electron barriers on ZnS, ZnTe and CdTe were nearly 0.4 eV too low"], "caution": "Some of these results are doubtful; see the notes after them.", "electron_barrier_eV": 0.53, "hole_barrier_eV": 0.94, "hse06_band_gap_eV": 1.48, "interface_energy_J_per_m2": 0.15, "interface_energy_with_no_reservoir_J_per_m2": 0.51, "values_are": "means over the cells", "cells_without_a_result": 0, "barrier_standard_error_eV": 0.14, "barrier_standard_error_is": "from the 0.14 eV by which such a contact's cells usually scatter", "chemical_potentials_against_the_elements_eV": {"Cd": -0.56, "Zn": -0.56, "Te": -0.56, "Zr": -0.26, "Au": -0.77}, "cells": [{"contact_face": "(110)", "contact_strains_percent": [0.2, -0.7], "area_angstrom2": 85.5, "formula": "Au17Cd18Te40Zn16Zr49", "electron_barrier_eV": 0.53, "hole_barrier_eV": 0.94, "interface_energy_J_per_m2": 0.15, "depth_of_the_deepest_atom_whose_bonding_differs_from_the_bulks_angstrom": 4.9, "k_mesh": [4, 2, 1], "largest_force_eV_per_angstrom": 0.109, "relaxation_settled": true, "thickest_mixed_layer_angstrom": 2.5, "contact_atoms": 66, "contact_atoms_over_3.6_angstrom_from_the_semiconductors": 37, "structure_from_the_learned_potential": {"lattice_angstrom": [[4.468, 6.376, 0.0], [-8.936, 6.376, 0.0], [-2.041, -3.501, 43.787]], "species": ["Zr", "Zr", "Zr", "Zr", "Au", "Au", "Au", "Au", "Zr", "Zr", "Zr", "Zr", "Zr", "Zr", "Zr", "Zr", "Zn", "Te", "Te", "Te", "Au", "Te", "Te", "Te", "Cd", "Cd", "Te", "Cd", "Zn", "Te", "Zn", "Te", "Zn", "Te", "Te", "Cd", "Te", "Cd", "Te", "Cd", "Zn", "Te", "Zn", "Te", "Zn", "Te", "Te", "Cd", "Te", "Cd", "Te", "Cd", "Zn", "Te", "Zn", "Te", "Zn", "Te", "Te", "Cd", "Te", "Cd", "Te", "Cd", "Zn", "Te", "Zn", "Te", "Zn", "Te", "Te", "Cd", "Te", "Cd", "Te", "Cd", "Zn", "Zn", "Zn", "Te", "Te", "Te", "Te", "Te", "Te", "Cd", "Cd", "Te", "Zr", "Zr", "Te", "Cd", "Zr", "Zr", "Zr", "Au", "Te", "Au", "Au", "Au", "Zr", "Zr", "Zr", "Zr", "Zr", "Zr", "Zr", "Zr", "Zr", "Zr", "Zr", "Zr", "Au", "Au", "Au", "Au", "Zr", "Zr", "Zr", "Zr", "Zr", "Zr", "Zr", "Zr", "Zr", "Zr", "Zr", "Zr", "Au", "Au", "Au", "Au", "Zr", "Zr", "Zr", "Zr", "Zr", "Zr", "Zr", "Zr"], "cartesian_positions_angstrom": [[-1.065, 3.831, -16.894], [-4.486, 3.766, -16.777], [-5.627, 6.959, -16.766], [-8.942, 6.939, -16.762], [-7.26, 9.319, -16.013], [-2.841, 6.144, -15.99], [-2.76, 11.005, -15.962], [1.746, 7.826, -15.866], [-0.023, 5.47, -14.92], [-4.51, 8.478, -14.774], [-1.113, 8.514, -14.632], [-5.653, 11.702, -14.625], [-2.688, 3.832, -14.101], [-0.423, 2.341, -14.101], [-5.056, 5.265, -13.805], [-7.294, 6.874, -13.741], [1.319, 7.297, -13.335], [-3.188, 10.353, -13.101], [-2.617, 6.664, -13.06], [-6.685, 9.602, -12.887], [-0.575, 4.546, -12.284], [0.136, 9.271, -11.89], [3.583, 6.81, -11.97], [-5.842, 6.409, -11.154], [-1.763, 2.78, -10.27], [-3.532, 11.237, -10.049], [0.227, 4.798, -9.712], [-6.076, 9.933, -9.797], [-4.395, 6.862, -7.328], [-2.258, 8.092, -8.05], [-8.999, 6.213, -7.879], [-6.732, 7.889, -7.843], [-0.179, 6.515, -7.702], [2.209, 7.794, -7.866], [-4.468, 4.912, -5.585], [-2.234, 9.564, -5.585], [-4.468, 11.288, -5.585], [2.234, 3.188, -5.585], [0.0, 4.912, -5.585], [-2.234, 3.188, -5.585], [-4.468, 6.376, -3.351], [-2.234, 7.841, -3.351], [-8.936, 6.376, -3.351], [-6.702, 7.841, -3.351], [0.0, 6.376, -3.351], [2.234, 7.841, -3.351], [-4.468, 4.912, -1.117], [-2.234, 9.564, -1.117], [-4.468, 11.288, -1.117], [2.234, 3.188, -1.117], [0.0, 4.912, -1.117], [-2.234, 3.188, -1.117], [-4.468, 6.376, 1.117], [-2.234, 7.841, 1.117], [-8.936, 6.376, 1.117], [-6.702, 7.841, 1.117], [0.0, 6.376, 1.117], [2.234, 7.841, 1.117], [-4.468, 4.912, 3.351], [-2.234, 9.564, 3.351], [-4.468, 11.288, 3.351], [2.234, 3.188, 3.351], [0.0, 4.912, 3.351], [-2.234, 3.188, 3.351], [-4.468, 6.376, 5.585], [-2.234, 7.841, 5.585], [-8.936, 6.376, 5.585], [-6.702, 7.841, 5.585], [0.0, 6.376, 5.585], [2.234, 7.841, 5.585], [-4.509, 4.931, 7.852], [-2.214, 9.468, 7.931], [-4.449, 11.236, 7.816], [2.293, 3.089, 7.88], [0.043, 4.818, 7.669], [-2.279, 3.266, 7.739], [-0.054, 6.422, 9.699], [-0.002, 0.18, 9.825], [-4.448, 6.478, 10.011], [2.161, 7.914, 9.976], [-6.694, 7.874, 10.182], [-2.176, 7.873, 10.322], [0.017, 4.604, 11.738], [3.829, 5.766, 12.528], [-4.662, 5.011, 12.552], [0.056, 7.593, 12.7], [-1.727, 2.32, 12.784], [-6.725, 8.451, 13.554], [-2.02, 5.418, 13.641], [1.55, 4.934, 14.24], [-2.631, 8.116, 14.612], [-4.546, 10.305, 14.667], [-3.865, 3.327, 14.906], [-5.281, 6.426, 15.035], [0.096, 0.718, 15.054], [-0.931, 3.367, 15.361], [1.733, 7.229, 16.293], [-6.991, 9.136, 16.368], [-2.475, 10.886, 16.399], [-2.613, 5.716, 16.453], [-0.932, 8.268, 17.123], [-4.27, 8.278, 17.202], [3.586, 5.151, 17.255], [0.128, 4.978, 17.278], [-7.035, 6.704, 18.127], [-0.361, 1.838, 18.159], [-4.804, 5.043, 18.156], [-2.632, 3.425, 18.163], [-6.501, 9.858, 19.167], [-2.012, 6.707, 19.194], [-3.146, 9.831, 19.167], [1.339, 6.703, 19.221], [-4.812, 7.459, 20.113], [-0.352, 4.284, 20.134], [-4.804, 12.249, 20.144], [-0.354, 9.06, 20.125], [-7.606, 8.243, 21.113], [-3.142, 5.069, 21.124], [-6.492, 5.082, 21.117], [-2.004, 1.917, 21.135], [-2.585, 8.26, 22.112], [1.884, 5.066, 22.098], [-4.822, 9.844, 22.097], [-0.347, 6.666, 22.128], [-8.728, 6.668, 23.081], [-4.266, 3.479, 23.076], [-5.376, 6.66, 23.083], [-0.905, 3.475, 23.099], [-2.579, 10.666, 24.073], [1.896, 7.482, 24.045], [-7.057, 9.04, 24.058], [-2.598, 5.861, 24.063], [-5.383, 11.425, 25.007], [-0.923, 8.268, 25.044], [-4.27, 8.258, 25.028], [0.192, 5.051, 25.036], [-4.832, 5.069, 26.097], [-0.322, 1.882, 26.069], [-7.044, 6.656, 26.089], [-2.582, 3.509, 26.06]]}, "structure_relaxed_in_r2scan": {"lattice_angstrom": [[4.468, 6.376, 0.0], [-8.936, 6.376, 0.0], [-2.018, -3.501, 43.767]], "species": ["Zr", "Zr", "Zr", "Zr", "Au", "Au", "Au", "Au", "Zr", "Zr", "Zr", "Zr", "Zr", "Zr", "Zr", "Zr", "Zn", "Te", "Te", "Te", "Au", "Te", "Te", "Te", "Cd", "Cd", "Te", "Cd", "Zn", "Te", "Zn", "Te", "Zn", "Te", "Te", "Cd", "Te", "Cd", "Te", "Cd", "Zn", "Te", "Zn", "Te", "Zn", "Te", "Te", "Cd", "Te", "Cd", "Te", "Cd", "Zn", "Te", "Zn", "Te", "Zn", "Te", "Te", "Cd", "Te", "Cd", "Te", "Cd", "Zn", "Te", "Zn", "Te", "Zn", "Te", "Te", "Cd", "Te", "Cd", "Te", "Cd", "Zn", "Zn", "Zn", "Te", "Te", "Te", "Te", "Te", "Te", "Cd", "Cd", "Te", "Zr", "Zr", "Te", "Cd", "Zr", "Zr", "Zr", "Au", "Te", "Au", "Au", "Au", "Zr", "Zr", "Zr", "Zr", "Zr", "Zr", "Zr", "Zr", "Zr", "Zr", "Zr", "Zr", "Au", "Au", "Au", "Au", "Zr", "Zr", "Zr", "Zr", "Zr", "Zr", "Zr", "Zr", "Zr", "Zr", "Zr", "Zr", "Au", "Au", "Au", "Au", "Zr", "Zr", "Zr", "Zr", "Zr", "Zr", "Zr", "Zr"], "cartesian_positions_angstrom": [[-1.07, 3.819, -16.888], [-4.49, 3.752, -16.752], [-5.67, 6.926, -16.74], [-8.962, 6.942, -16.761], [-7.272, 9.332, -16.004], [-2.836, 6.099, -15.964], [-2.766, 10.98, -15.962], [1.728, 7.804, -15.88], [-0.013, 5.504, -14.927], [-4.5, 8.463, -14.749], [-1.134, 8.574, -14.614], [-5.618, 11.669, -14.63], [-2.68, 3.761, -14.039], [-0.407, 2.35, -14.116], [-5.022, 5.259, -13.806], [-7.28, 6.873, -13.746], [1.348, 7.244, -13.279], [-3.184, 10.354, -13.061], [-2.574, 6.649, -13.099], [-6.665, 9.581, -12.848], [-0.477, 4.618, -12.302], [0.15, 9.236, -11.828], [3.614, 6.845, -11.932], [-5.795, 6.346, -11.123], [-1.764, 2.821, -10.343], [-3.52, 11.244, -10.043], [0.204, 4.793, -9.683], [-6.068, 9.981, -9.818], [-4.412, 6.865, -7.341], [-2.266, 8.099, -8.042], [-9.02, 6.218, -7.881], [-6.743, 7.898, -7.863], [-0.177, 6.536, -7.709], [2.213, 7.821, -7.882], [-4.468, 4.912, -5.585], [-2.234, 9.564, -5.585], [-4.468, 11.288, -5.585], [2.234, 3.188, -5.585], [0.0, 4.912, -5.585], [-2.234, 3.188, -5.585], [-4.468, 6.376, -3.351], [-2.234, 7.841, -3.351], [-8.936, 6.376, -3.351], [-6.702, 7.841, -3.351], [0.0, 6.376, -3.351], [2.234, 7.841, -3.351], [-4.468, 4.912, -1.117], [-2.234, 9.564, -1.117], [-4.468, 11.288, -1.117], [2.234, 3.188, -1.117], [0.0, 4.912, -1.117], [-2.234, 3.188, -1.117], [-4.468, 6.376, 1.117], [-2.234, 7.841, 1.117], [-8.936, 6.376, 1.117], [-6.702, 7.841, 1.117], [0.0, 6.376, 1.117], [2.234, 7.841, 1.117], [-4.468, 4.912, 3.351], [-2.234, 9.564, 3.351], [-4.468, 11.288, 3.351], [2.234, 3.188, 3.351], [0.0, 4.912, 3.351], [-2.234, 3.188, 3.351], [-4.468, 6.376, 5.585], [-2.234, 7.841, 5.585], [-8.936, 6.376, 5.585], [-6.702, 7.841, 5.585], [0.0, 6.376, 5.585], [2.234, 7.841, 5.585], [-4.519, 4.957, 7.848], [-2.227, 9.505, 7.907], [-4.469, 11.253, 7.812], [2.278, 3.1, 7.88], [0.034, 4.839, 7.683], [-2.295, 3.29, 7.726], [-0.072, 6.441, 9.724], [-0.029, 0.187, 9.845], [-4.491, 6.516, 10.011], [2.146, 7.95, 9.947], [-6.724, 7.901, 10.183], [-2.215, 7.918, 10.268], [-0.011, 4.72, 11.826], [3.81, 5.796, 12.523], [-4.576, 5.09, 12.62], [-0.066, 7.866, 12.574], [-1.797, 2.36, 12.787], [-6.743, 8.409, 13.564], [-1.968, 5.472, 13.788], [1.581, 4.854, 14.333], [-2.525, 8.217, 14.664], [-4.536, 10.262, 14.646], [-3.901, 3.334, 14.985], [-5.293, 6.466, 15.111], [0.095, 0.65, 15.064], [-0.945, 3.28, 15.372], [1.731, 7.196, 16.276], [-6.961, 9.054, 16.395], [-2.474, 10.872, 16.411], [-2.639, 5.714, 16.52], [-0.894, 8.231, 17.171], [-4.236, 8.226, 17.234], [3.584, 5.129, 17.234], [0.13, 4.932, 17.229], [-7.014, 6.666, 18.197], [-0.327, 1.803, 18.177], [-4.82, 4.997, 18.207], [-2.599, 3.412, 18.204], [-6.479, 9.868, 19.189], [-1.974, 6.667, 19.217], [-3.149, 9.771, 19.201], [1.353, 6.65, 19.217], [-4.803, 7.43, 20.15], [-0.341, 4.245, 20.149], [-4.781, 12.21, 20.159], [-0.343, 9.033, 20.15], [-7.599, 8.22, 21.117], [-3.139, 5.039, 21.129], [-6.484, 5.057, 21.128], [-1.992, 1.888, 21.12], [-2.574, 8.227, 22.112], [1.9, 5.05, 22.085], [-4.804, 9.822, 22.105], [-0.327, 6.654, 22.105], [-8.711, 6.654, 23.103], [-4.252, 3.463, 23.095], [-5.378, 6.624, 23.111], [-0.898, 3.447, 23.106], [-2.576, 10.631, 24.068], [1.904, 7.459, 24.034], [-7.043, 9.024, 24.057], [-2.589, 5.844, 24.063], [-5.376, 11.398, 24.979], [-0.93, 8.232, 25.018], [-4.251, 8.248, 24.988], [0.214, 5.069, 24.994], [-4.831, 5.04, 26.072], [-0.295, 1.887, 26.014], [-7.03, 6.629, 26.072], [-2.568, 3.509, 25.999]]}}], "notes_on_the_results": {"notes": ["in cell 1 the two interfaces together are rich in the semiconductor's anions, as the search could choose among a face's endings and add atoms; a real contact with fewer to draw on could have another barrier", "in its cell the two crystals have mixed, so the interface isn't abrupt: the barrier there is that of the mixed layer found, and not of the contact's own crystal and face, and the interface energy includes the heat of that reaction, as far as this thin cell and short search let it go", "the search could add or remove atoms at the chemical potentials given, as if from a reservoir, and the interface energy includes what that gained; had the two crystals been their only source, with pure elements left over or the alloy's proportions shifted, the same cells would give 0.51 J/m², or less if those elements reacted in turn"]}, "run_times": ["structure search with the learned potential PET-MAD (140 atoms): 1,635 s on 16 vCPUs (AMD EPYC).", "r²SCAN relaxation in our DFT code (140 atoms): 315 s on 16 vCPUs (AMD EPYC).", "r²SCAN single point in our DFT code (140 atoms): 187 s on 60 vCPUs (AMD EPYC)."]}